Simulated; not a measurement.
{"formula": "Sc(IO3)3", "space_group": "R-3", "property": "Bader charges", "method": {"name": "r²SCAN+rVV10, with Bader's analysis of the density", "program": "our DFT code", "known_error": "In our tests on over 100 crystals, our DFT code's and VASP's mean charges of an element differed by 0.01 e in the median, and by about 0.3 e at most, in perchlorates, where our DFT code's match a calculation with all the electrons."}, "notes": ["Sites are numbered by element in the order of the structure's list, and are given only where an element's atoms differ by 0.05 e or more.", "A Bader charge is not an oxidation state: in a salt it's usually smaller, and in an alloy it also counts how the atoms share the space.", "Our own script averages the atoms' charges, and gives any maximum of the density on a bond between two like atoms of a non-metal or metalloid to those atoms.", "The values leave out spin–orbit coupling.", "The remaining notes are on the crystal's structure and ground state.", "The gap in r²SCAN+rVV10 is typically 20 to 30% too narrow, by our tests."], "structure": {"cell": {"a": 9.724, "c": 13.904}, "sites": [["Sc", "6c", 0, 0, 0.1752], ["I", "18f", 0.0043, 0.296, 0.5816], ["O", "18f", 0.0247, 0.7558, 0.5456], ["O", "18f", 0.0267, 0.1835, 0.2669], ["O", "18f", 0.0363, 0.195, 0.9073]], "relaxed_in": "r²SCAN+rVV10", "starting_structure": "a measured one from the Crystallography Open Database"}, "values": {"mean_charges_e": {"Sc": 2.19, "I": 2.74, "O": -1.16}, "charges_of_unlike_sites_e": {"O1": -1.13, "O2": -1.19, "O3": -1.16}, "mean_basin_volumes_Å3": {"Sc": 8.4, "I": 16.2, "O": 14.6}}, "ground_state": {"method": "r²SCAN+rVV10", "program": "our DFT code", "energy_above_hull_meV_per_atom": 0, "magnetic_order": "none"}, "run_times": {"this_property": ["Our DFT code, r²SCAN+rVV10 single point with Bader charges (26 atoms, 108 k-points): 23 s on 16 vCPUs (AMD EPYC)."]}}